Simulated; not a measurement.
{"formula": "C17H17NO5", "space_group": "P-1", "property": "effective masses", "method": {"name": "r²SCAN+rVV10 without spin–orbit coupling or phonons, as the bare bands' conductivity masses, averaged over each edge's carriers at 300 K", "program": "The DFT code and BoltzTraP2 26.3.1"}, "notes": ["A carrier's mass is the harmonic mean over directions.", "The distance to the next band is the least at one k-point, among the states within 0.1 eV of the edge.", "A density-of-states mass gives the effective density of states at 300 K, and can lie under the conductivity mass where a band isn't parabolic.", "Values are capped at 50 mₑ. A heavier mass is only rough, and the interpolation's noise can make it far too light.", "Coordinates of k are in the reciprocal axes of the conventional cell.", "The remaining notes are on the crystal's structure and ground state.", "In a crystal of molecules, the gap in r²SCAN+rVV10 was typically 35 to 45% narrower than by G₀W₀ in our tests."], "values": {"electron_mass_mₑ": 5.9, "electron_masses_by_direction_mₑ": {"at 5° from a": 2.9, "at 9° from b": 6.2, "normal to the ab plane": "over 50"}, "electron_density_of_states_mass_mₑ": 5.6, "effective_density_of_conduction_states_at_300_K_per_cm3": 3.3e+20, "conduction_bottom_at": "zone-boundary point k = (0, 0.5, 0.5)", "distance_to_the_next_conduction_band_eV": 0.23, "hole_mass_mₑ": "over 50", "hole_masses_by_direction_mₑ": {"at 8° from [1−10]": 43, "at 13° from c": "over 50", "at 19° from [110]": "over 50"}, "hole_density_of_states_mass_mₑ": 15, "effective_density_of_valence_states_at_300_K_per_cm3": 1.4e+21, "valence_top_at": "zone-boundary point k = (0.5, 0, 0)", "distance_to_the_next_valence_band_eV": 0.0}, "structure": {"cell": {"a": 7.807, "b": 9.692, "c": 10.501, "alpha": 71.18, "beta": 83.69, "gamma": 76.06}, "sites": [["C", "2i", -0.0081, 0.3241, 0.3497], ["C", "2i", 0.0254, 0.7057, 0.5141], ["C", "2i", 0.0812, 0.2915, 0.7038], ["C", "2i", 0.1047, 0.3155, 0.5581], ["C", "2i", 0.1415, 0.3755, 0.2745], ["C", "2i", 0.1821, 0.7634, 0.441], ["C", "2i", 0.1875, 0.8813, 0.8429], ["C", "2i", 0.2154, 0.2711, 0.9033], ["C", "2i", 0.2193, 0.7327, 0.923], ["C", "2i", 0.2474, 0.3667, 0.4865], ["C", "2i", 0.2681, 0.9714, 0.2844], ["C", "2i", 0.2849, 0.9221, 0.7227], ["C", "2i", 0.348, 0.6262, 0.8834], ["C", "2i", 0.401, 0.2151, 0.9518], ["C", "2i", 0.4143, 0.8156, 0.6838], ["C", "2i", 0.4176, 0.4514, 0.2787], ["C", "2i", 0.4475, 0.6667, 0.7641], ["H", "2i", 0.1049, 0.6926, 0.707], ["H", "2i", 0.0865, 0.9651, 0.8725], ["H", "2i", 0.133, 0.191, 0.9519], ["H", "2i", 0.1457, 0.6984, 0.0171], ["H", "2i", 0.1508, 0.3782, 0.9184], ["H", "2i", 0.2106, 0.0901, 0.2446], ["H", "2i", 0.2594, 0.0369, 0.6583], ["H", "2i", 0.2976, 0.9197, 0.2042], ["H", "2i", 0.3506, 0.3865, 0.5347], ["H", "2i", 0.3702, 0.511, 0.9471], ["H", "2i", 0.3881, 0.9523, 0.3374], ["H", "2i", 0.4025, 0.2092, 0.0571], ["H", "2i", 0.3668, 0.5439, 0.1909], ["H", "2i", 0.4556, 0.1046, 0.9411], ["H", "2i", 0.4864, 0.2889, 0.8939], ["H", "2i", 0.4894, 0.8487, 0.5899], ["H", "2i", 0.4747, 0.4943, 0.3444], ["O", "2i", 0.057, 0.7265, 0.2337], ["O", "2i", 0.135, 0.9081, 0.3747], ["O", "2i", 0.1691, 0.4009, 0.1526], ["O", "2i", 0.2272, 0.2908, 0.7595], ["O", "2i", 0.3314, 0.6886, 0.447], ["N", "2i", 0.2653, 0.3958, 0.3524]], "relaxed_in": "r²SCAN+rVV10", "starting_structure": "a measured one from the Crystallography Open Database"}, "ground_state": {"method": "r²SCAN+rVV10", "program": "dft", "energy_above_hull_meV_per_atom": 198, "magnetic_order": "none"}, "notes_on_the_results": {"notes": ["Electrons, whose edge lies at the zone-boundary point k = (0, 0.5, 0.5): 2.91 mₑ at 5° from a, 6.23 at 9° from b and 730 normal to the ab plane, with a harmonic mean of 5.93. Their density-of-states mass, with all bands and valleys, is 5.55 mₑ. At the edge's own wavevector, the next band lies 0.34 eV higher. Among the states within 0.1 eV of the edge, that vertical distance falls to about 0.23 eV.", "Holes, whose edge lies at the zone-boundary point k = (0.5, 0, 0): 43.1 mₑ at 8° from [1−10], 61 at 13° from c and 130 at 19° from [110], with a harmonic mean of 63. Their density-of-states mass, with all bands and valleys, is 14.6 mₑ. At the edge's own wavevector, the next band lies 0.05 eV lower. Among the states within 0.1 eV of the edge, that vertical distance falls to zero.", "The remaining notes are on the crystal's structure and ground state.", "Its volume ends 7% smaller than in the measured structure from which it began. The calculation leaves out thermal and zero-point expansion."], "on_the_method": {"known_error": "We have no test on crystals of molecules or on bands as narrow as its electrons' and holes', whose masses depend strongly on the functional, and whose real carriers often hop as small polarons."}}, "run_times": {"this_property": ["r²SCAN+rVV10 single point with band energies, 4 runs (80 atoms, 18 k-points): from 41 s (bands at 42 k-points) to 3.1 min (bands at 320 k-points) on 16 vCPUs (Intel Xeon), summing to 8.1 min.", "BoltzTraP2, band interpolation and Boltzmann transport (80 atoms, 6 bands, 293 irreducible k-points): 4 s on 4 vCPUs (AMD EPYC).", "Together these used 2.2 vCPU-hours."]}}